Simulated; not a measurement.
{"formula": "BaZnGaF7", "space_group": "P2_1/c", "property": "point defect", "of": {"defect": "K on Ba's site"}, "method": {"name": "r²SCAN supercell at one k-point, searched from several starting structures in PBEsol, corrected for its size, and set against HSE06's band edges", "program": "VASP 6.6.1, with our DFT code for the band edges and the permittivity, and pydefect 0.10.1 for the correction", "known_error": "Twenty-four acceptors' levels were 0.26 eV from measured ones on average, and mostly too deep; formation energies were 0.5 eV off for Schottky and Frenkel pairs, nearly all in halides, and a like calculation of neutral oxygen vacancies was 0.8 eV off."}, "notes": ["Charges from +1 to −1 were calculated, in a supercell of 80 atoms whose images lie 10.1 Å apart. There, at one mean-value k-point, away from Γ, VASP relaxed eight defect structures with PBEsol, and then, with r²SCAN, the best at each charge that the defect held. A relaxation stops, often at its first step in the second functional, once it is predicted to gain under 4 meV more in the first or 8 meV in the second, and that gain is counted. One that runs out of steps may have up to 50 meV left. The size correction (after Kumagai and Oba) uses a static permittivity of 8.1 to 10.3 by axis.", "Only the nearest neighbours are listed, so longer bonds may be left out.", "The remaining notes are on the crystal's structure and ground state.", "The gap of a halide in r²SCAN is typically 25 to 35% too narrow, by our tests."], "caution": "Some of these results are doubtful; see the notes after them.", "values": {"stable_charges": null, "transition_levels": null, "formation_energy_with_fermi_level_at_valence_band_top_eV": null, "formation_energy_with_fermi_level_in_mid_gap_eV": null}, "structure": {"cell": {"a": 5.381, "b": 10.792, "c": 9.053, "beta": 94.91}, "sites": [["Ba", "4e", 0.2221, 0.1682, 0.0406], ["Zn", "4e", 0.1825, 0.5631, 0.1145], ["Ga", "4e", 0.31, 0.6204, 0.7388], ["F", "4e", 0.0152, 0.5209, 0.7254], ["F", "4e", 0.1106, 0.7329, 0.2096], ["F", "4e", 0.1509, 0.095, 0.5018], ["F", "4e", 0.2886, 0.5919, 0.5304], ["F", "4e", 0.3327, 0.6511, 0.9431], ["F", "4e", 0.4007, 0.2112, 0.7798], ["F", "4e", 0.4997, 0.5294, 0.2376]], "relaxed_in": "r²SCAN", "starting_structure": "a measured one from the Crystallography Open Database"}, "ground_state": {"method": "r²SCAN", "program": "our DFT code", "energy_above_hull_meV_per_atom": 0, "magnetic_order": "none"}, "notes_on_the_results": {"notes": ["The band edges are HSE06's, by our DFT code, 7.4 eV apart. Aligned by the mean electrostatic potential, HSE06's valence-band top lies 1.32 eV below r²SCAN's, and its conduction-band bottom 0.46 eV above r²SCAN's, whose gap is 5.62 eV with the supercell's settings. Unless it is said below, a deep level stays put while those edges move, so its depth changes by that edge's shift.", "The defect's levels aren't settled, since at a charge of +1 a run didn't finish or didn't settle.", "The study goes on without counting those runs of the defect, so none of the numbers below is settled. That leaves no calculated state at a charge of +1, though one there may be stable. It may lie far lower, so any formation energy below may be far too high, and any charge beyond those that were calculated is a guess. As the Fermi level rises through the gap, the defect's charge goes from 0 to −1. (0/−1) lies 1.94 eV above the valence-band top and 5.47 eV below the conduction-band bottom: its hole traps itself on a single Zn (one with 6 F neighbours). That comes from the closed shell's own orbital, counted from the band edge, which avoids the self-interaction that spreads such a carrier. This level moves with that edge, so HSE06's shift is no part of its depth.", "At a charge of −1, it has 12 F at 2.64 to 3.15 Å, where Ba had 12 F at 2.60 to 3.08 Å. At a charge of 0 the defect has the trapped hole. 58% of its orbital is on one Zn, with 38% in all on four F nearby. The Zn's 6 bonds to F, of 1.97 to 2.09 Å, shorten by between 0.02 and 0.19 Å.", "Formation energy, not settled: −1.03 eV with the Fermi level in mid-gap (0.73 eV at the valence-band top and −4.73 eV at the conduction-band bottom), under the conditions of growth that favour the defect most, with chemical potentials, counted from the elements at 0 K, of −5.32 eV for K and −10.80 eV for Ba, in equilibrium with F₂ gas at 1000 K and 1 bar, solid ZnF₂ from the Materials Project and solid KGaF₄ from the Materials Project. Where the energy is below zero, the defect would form until it had moved the Fermi level.", "At a charge of 0 the defect can capture an electron from the conduction-band bottom, which frees 5.47 eV. Its luminescence isn't settled, since its levels aren't, so these numbers are only for information. The atoms then move, by 2.8 amu^½ Å in mass-weighted distance, and give 1.65 eV to phonons, so the emission peaks at 3.82 eV. Of that relaxation, 0.54 eV is the correction for the cell's size, mostly for the ions' polarisation beyond it. The motion and its forces are only those within the cell. By the forces that set off that motion, the phonons' mean energy is 62 meV, and so the Huang–Rhys factor is 26. That makes the band 0.75 eV wide at half its height in the cold, and 0.82 eV at 300 K. The two states' parabolas cross 2.2 eV up, which is the classical barrier to capture without light. Any error in HSE06's gap passes into these energies.", "At a charge of +1 at least one starting structure didn't settle, or rearranged the whole cell, and is left out."]}, "run_times": {"this_property": ["Our DFT code, r²SCAN single point (40 atoms, 24 k-points): 7 s on 16 vCPUs (AMD EPYC 9R45).", "Our DFT code, HSE06 single point with band energies (40 atoms, 12 k-points, bands at 1 k-point): 6.2 min on 16 vCPUs (Intel Xeon).", "Our DFT code, r²SCAN single point with band energies (40 atoms, 40 k-points, bands at 4 k-points): 14 s on 16 vCPUs (AMD EPYC).", "Our DFT code, r²SCAN DFPT Γ-point phonons, permittivity and Born charges with their ground state (40 atoms, 24 k-points, further k-points of its own for the field's response): 2.0 min on 16 vCPUs (AMD EPYC).", "pydefect, finite-size charge corrections, 15 runs: 2 to 3 s each on 4 vCPUs, summing to 35 s.", "Its runs, timed or not, include those on the perfect crystal, and any on an element, but not those behind its hull of competing phases."]}}